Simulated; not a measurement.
{"formula": "AlN", "space_group": "P6_3mc", "property": "point defect", "of": {"defect": "interstitial N"}, "method": {"name": "r²SCAN supercell at one k-point, searched from several starting structures in PBEsol, relaxed in VASP, given its energies by single points in our DFT code, corrected for its size, and set against HSE06's band edges", "program": "VASP 6.6.1 for the supercells' structures, with our DFT code for their energies, our DFT code for the band edges and the permittivity, and pydefect 0.10.1 for the correction", "known_error": "This sort of defect wasn't checked systematically, but donors' levels deeper than 0.1 eV were 0.4 eV from measured ones on average, and anion vacancies' 0.6 eV; formation energies were 0.5 eV off for Schottky and Frenkel pairs, nearly all in halides, and a like calculation of neutral oxygen vacancies was 0.8 eV off. All those tests but the oxygen vacancies' had VASP's energies for the supercells, and not our DFT code's. The cells weren't relaxed again in our DFT code, which would usually change the energies only slightly. A capture's relaxation and emission peak are more sensitive to that."}, "notes": ["Charges from +3 to −3 were calculated, in a supercell of 96 atoms whose images lie 10.0 Å apart. There, at one mean-value k-point, away from Γ, VASP relaxed 29 defect structures with PBEsol, and then, with r²SCAN, the best at each charge that the defect held. A relaxation stops, often at its first step in the second functional, once it is predicted to gain under 4 meV more in the first or 8 meV in the second, and that gain is counted. One that runs out of steps may have up to 50 meV left. The size correction (after Kumagai and Oba) uses a static permittivity of 7.9 to 8.5 by axis.", "Aligned by the mean electrostatic potential, HSE06's valence-band top lies 0.67 eV below r²SCAN's, and its conduction-band bottom 0.02 eV below r²SCAN's, whose gap is 4.66 eV with the supercell's settings. Unless it is said below, a deep level stays put while those edges move, so its depth changes by that edge's shift.", "N₂ is taken as no richer than at 1000 K and 1 bar, and all else is at 0 K.", "The remaining notes are on the crystal's structure and ground state.", "A crystal with this formula and space group has been made, but this one began from another, predicted structure, and needn't have the same arrangement of atoms.", "The gap in r²SCAN is typically 20 to 30% too narrow, by our tests."], "caution": "Some of these results are doubtful; see the notes after them.", "structure": {"cell": {"a": 3.097, "c": 10.034}, "sites": [["Al", "2a", 0, 0, 0], ["Al", "2b", "1/3", "2/3", 0.2489], ["N", "2a", 0, 0, 0.3105], ["N", "2b", "1/3", "2/3", 0.0605]], "relaxed_in": "r²SCAN", "starting_structure": "a calculated one from the Open Quantum Materials Database"}, "values": {"host_band_gap_eV": 5.31, "stable_charges": [3, 2, 1, 0, -1], "further_charges_may_be_stable": true, "transition_levels": [{"charges": "+3/+2", "above_valence_band_eV": 0.23, "below_conduction_band_eV": 5.08}, {"charges": "+2/+1", "above_valence_band_eV": 0.72, "below_conduction_band_eV": 4.59}, {"charges": "+1/0", "above_valence_band_eV": 2.33, "below_conduction_band_eV": 2.98}, {"charges": "0/-1", "above_valence_band_eV": 2.78, "below_conduction_band_eV": 2.53}], "formation_energy_with_fermi_level_at_valence_band_top_eV": {"+3": 2.53, "+2": 2.77, "+1": 3.49, "0": 5.82, "-1": 8.59, "-3": 19.31}, "formation_energy_with_fermi_level_in_mid_gap_eV": 5.82, "growth_for_these_energies": {"favours_the_defect": "most", "chemical_potentials_from_elements_at_0_K_eV": {"N": -1.03}, "in_equilibrium_with": ["N₂ gas at 1000 K and 1 bar"]}, "opposite_growth": {"chemical_potentials_from_elements_at_0_K_eV": {"N": -3.24}, "in_equilibrium_with": ["elemental Al"], "adds_to_formation_energy_eV": 2.21}, "unpaired_electrons": {"+3": 0, "+2": 1, "+1": 2, "0": 1, "-1": 0}, "capture_of_a_carrier": {"charge_before": -1, "captures": "hole", "zero_phonon_line_eV": 2.78, "relaxation_energy_eV": 1.12, "mean_phonon_energy_meV": 72, "huang_rhys_factor": 15.4, "classical_barrier_to_nonradiative_capture_eV": 0.62, "emission_peak_if_radiative_eV": 1.66, "emission_width_at_300_K_eV": 0.71}}, "ground_state": {"method": "r²SCAN", "program": "our DFT code", "energy_above_hull_meV_per_atom": 13, "magnetic_order": "none"}, "notes_on_the_results": {"notes": ["The formation energies and levels are from single points in our DFT code with r²SCAN, at the same k-point, on the structures that VASP relaxed: the perfect cell's and the defect's at charges of +3, +2, +1, 0, −1, −2 and −3. The elements' energies are our DFT code's too, as the chemical potentials are. The structures, the spins, the orbitals that decide which states count and the relaxation that follows a capture are VASP's. So are r²SCAN's own gap and band edges above.", "At a charge of −1, it has 1 N at 1.51 Å and 1 Al at 1.76 Å, and one N atom has moved 0.7 Å away from it. At a charge of 0, with one unpaired electron and 63% of the atoms' spin on one N, it has 1 N at 1.39 Å, and one N atom has moved 0.8 Å away from it. At a charge of +1, with two unpaired electrons and 81% of the atoms' spin on two N, it has 1 N at 1.30 Å. At a charge of +2, with one unpaired electron and 75% of the atoms' spin on two N, it has 1 N at 1.21 Å. At a charge of +3, it has 1 N at 1.16 Å, and one Al atom has moved 0.7 Å away from it.", "At a charge of −3 it or the atoms near it can rearrange, but the best such structure that was found misses being stable by 0.11 eV where it comes nearest: it has 6 Al at 1.94 to 2.02 Å and 3 N at 2.29 Å.", "From its element at 0 K, whatever else that would form, it costs 1.03 eV less.", "At a charge of −1 the defect can capture a hole from the valence-band top, which frees 2.78 eV. The atoms then move, by 3.6 amu^½ Å in mass-weighted distance, and give 1.12 eV to phonons, so the emission peaks at 1.66 eV. Of that relaxation, 0.22 eV is the correction for the cell's size, mostly for the ions' polarisation beyond it. The motion and its forces are only those within the cell. By the forces that set off that motion, the phonons' mean energy is 72 meV, and so the Huang–Rhys factor is 15. That makes the band 0.67 eV wide at half its height in the cold, and 0.71 eV at 300 K. The two states' parabolas cross 0.62 eV up, which is the classical barrier to capture without light. Any error in HSE06's gap passes into these energies. Stiff modes rule the phonons' mean energy, so the Huang–Rhys factor is a lower bound. In our tests in GaN, this method's emission peaks were 0.15 to 0.9 eV too low.", "That near the valence-band top, and at so high a charge, (+3/+2) may not lie in the gap at all, given the error of the correction for the cell's size. The search stops at a charge of +3, though the defect has more electrons to lose. So a level may be missing, and the formation energy too high where the Fermi level is low.", "With the Fermi level at the valence-band top, the formation energy is 15.00 eV at a charge of −2. By these runs that charge is never stable, and in a larger cell the defect may not keep it.", "The size correction reaches 2.3 eV, so the energy at a charge of +3 and −3 is less sure. The level (+3/+2) lies inside r²SCAN's own valence band, and would leave the gap if it moved with that edge to HSE06's. Each charge's spin was chosen at a k-point that splits degenerate levels, and in PBEsol unless another came close there, so a higher one may be the true one. Only its likeliest places were calculated, so a lower one may have been missed. Only the nearest neighbours are listed, so longer bonds may be left out. HSE06 often makes so wide a gap too narrow, by a few tenths of an eV or, in the widest, by over 2 eV, so levels may lie further from one edge or both than is given, and one just inside the true gap may be missed. The edges' error also passes into the formation energies of charged states, and of those with a shallow or localised carrier.", "The remaining notes are on the crystal's structure and ground state.", "The crystal lies 13 meV per atom above another structure of this formula, a measured one (COD 9008860) in space group P6_3mc too but with its atoms arranged differently."]}, "run_times": {"this_property": ["Our DFT code, r²SCAN single point, 9 runs: from 7 s (8 atoms, 192 k-points) to 3.3 min (97 atoms, 1 k-point, spin-polarised, charged cell) on 4 vCPUs, summing to 15 min.", "Our DFT code, HSE06 single point (8 atoms, 72 k-points): 8 s on 16 vCPUs (AMD EPYC).", "Our DFT code, r²SCAN single point with band energies (8 atoms, 300 k-points, bands at 4 k-points): 7 s on 4 vCPUs (AMD EPYC).", "Our DFT code, r²SCAN DFPT Γ-point phonons, permittivity and Born charges with their ground state (8 atoms, 192 k-points, further k-points of its own for the field's response): 11 s on 16 vCPUs (AMD EPYC).", "pydefect, finite-size charge corrections, 34 runs: 2 to 3 s each on 4 vCPUs (AMD EPYC), summing to 72 s.", "Its runs, timed or not, include those on the perfect crystal, and any on an element, but not those behind its hull of competing phases."]}}